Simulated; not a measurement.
{"step": "Co(cyclo[C(CHCH3)CHCHCHCH])(EtCp)* → Co(EtCp)* + cyclo[C(CHCH3)CHCHCHCH]*", "covered_by": "Si*, 24 in the cell, or 16.1 a nm²", "abbreviations": {"EtCp": "ethylcyclopentadienyl, C7H9"}, "face": "CoSi₂(111)", "about": "Part of a network of reactions for the thermal atomic layer deposition of CoSi2 on itself. The slab was cut from the crystal at rev-vdW-DF2's lattice (a = 5.349 Å), and is 10.7 Å thick, with its lowest 50% of atoms held and Si outermost. In rev-vdW-DF2 it had the lowest surface energy of 18 endings of 9 low-index faces that aren't polar, each in its smallest cell, at chemical potentials midway between those of the film's equilibria with its two neighbouring solids. In rev-vdW-DF2's tests of this slab with Cl, CO and an adatom, a finer k-mesh than the energies' moved an energy of adsorption by up to 0.02 eV (1.6%), a wider cell (where the site was the same) by 0.01 eV (1.2%), and more held layers by 0.09 eV (7.5%), where the percentages are of those energies' mean size.", "method": "Plane-wave PAW DFT in our DFT code. rev-vdW-DF2 made the structures and vibrations, from starts that learned potentials proposed, and r²SCAN+rVV10, optB88-vdW and RPBE are single points on those structures. optB88-vdW is close kin to rev-vdW-DF2, so their agreement shows little. RPBE has no dispersion, so it binds large fragments too weakly, to the slab and to each other. A star marks what is adsorbed. Energies are electronic, with no zero-point energy unless they say so. PET-MAD ran with D3 dispersion. The slab is Co48Si96, with its lowest 72 atoms held, in a cell of 1.49 nm² by 32.5 Å, with a dipole correction. Its k-mesh is 2×2 shifted for structures and 3×3 shifted for energies, which are extrapolated from a Gaussian smearing of 0.2 eV. Each energy had a search for lower electronic states. rev-vdW-DF2's also tested for a magnet, and the other methods have spin only where it found one. In a bond or a structure the slab's atoms are marked (s) and the layer's (l), and z is from the slab's highest atom under the layer alone. Atoms count as bonded within 1.22 times the sum of their covalent radii plus 0.1 Å, and hollows of different stacking aren't told apart. Wavenumbers are with the slab held still, so by the reduced mass the stretch of a bond to one of its atoms is too low, by up to about half where that atom is much the lighter. The layer is held still too, so the stretch of a heavy atom's bond to one of its light atoms can be several times too low. The layer serves as the surface. Its atoms stay near their places in the lowest arrangement found in which all touch the slab, and none of the slab's moves by over about 1.8 Å. Each energy is taken against that layer alone. Whatever the equation names is added to the whole layer. Whether such a layer would form, or last at a process's temperature, isn't tested here. Each reactant and product is at its lowest found, in a cell of its own with the whole layer.", "the_layer_alone_in_rev-vdW-DF2": {"copies_by_their_bonds": {"Si to 1 Si": 12, "Si to 1 Co and 3 Si": 12}, "contacts_of_bonding_length_between_copies": {"Si–Si": 36}}, "search": "The learned potential PET-MAD began 32 scans, and refined the lowest. DFT tried 3 of its lowest paths, and a lower one may exist. Moves between sites are taken to be faster than the step.", "known_errors": ["Against 15 barriers of small molecules on Ru, Rh, Ir and NiAl, derived from measurements (three are those of functionals that match molecular beams, one of them RPBE), the mean absolute error was 0.41 eV (46% of the mean size) in rev-vdW-DF2, 0.50 (55%) in r²SCAN+rVV10, 0.35 (39%) in optB88-vdW and 0.16 (18%) in RPBE. On average rev-vdW-DF2 put the 7 from the gas 0.56 eV (77%) too low, the 5 splittings on the surface 0.29 eV (31%) too low and the 3 recombinations 0.28 eV (22%) too high. In rev-vdW-DF2, 29 differences between them of over 0.2 eV (0.87 on average) were 58% off, and 86% had the right sign. So rev-vdW-DF2 missed our pass mark (0.2 eV and 25%, with differences under 50% off and 85% right in sign). RPBE met it. Trends between faces are barely tested. No measured case had a halogen, a precursor or a large ligand, or was on Mo or a silicide.", "In all 26 whole reactions that were checked against tabulated enthalpies (of metal halides, carbonyls and RuO₄), all four methods put the way from the gaseous precursor to the film too far uphill, by a mean 1.6 to 1.9 eV a molecule (47% to 57% of the mean size). Their spread doesn't show this error, and how it's shared among the steps is unknown.", "That check is of clean faces. Among spectators only two values were checked, water's binding among O on Ru and CO's barrier to burning among O on Rh (with 0.44 of a layer, against the measured 0.5), and the mean absolute error was 0.18 eV (20% of the mean size) in rev-vdW-DF2, 0.33 (37%) in r²SCAN+rVV10, 0.18 (21%) in optB88-vdW and 0.27 (30%) in RPBE. These are too few for a pass.", "A lower arrangement may exist. A fragment that is no step's reactant has seldom had such a start.", "Of 161 random states and tops on covered faces, a search twice as long from another seed found one lower by over 0.1 eV for 29 (18%), by 1.12 eV at most, and only a higher one for 25. It found one for 1 of the 2 that had none.", "In 14 random cases with no spin in the narrower cells, VASP's r²SCAN+rVV10 gave the saddles' heights over their two ends within 0.008 eV of this program's on average (1.0% of their mean size), and 0.04 eV at worst."], "outcome": "The top is a saddle that was converged on DFT's forces, with a negative curvature along its mode. DFT relaxations from its two sides gave the structures before and after it. Those could stop at 0.05 eV/Å, so either may be a shelf and no true minimum. It's the highest point of a path of several stages, not all of which DFT followed. The reactants are still whole on both sides of this saddle, so it only changes how they're bound. A further search went on from there towards the products, and its top lies 0.75 eV lower in rev-vdW-DF2.", "top_above_the_reactants_eV": {"covered": {"rev-vdW-DF2": 1.76, "r²SCAN+rVV10": 1.57, "optB88-vdW": 1.64, "RPBE": 1.78, "range": "0.21 eV, 12% of their mean size (0.19 eV without RPBE)"}, "clean": {"rev-vdW-DF2": 1.91, "r²SCAN+rVV10": 1.85, "optB88-vdW": 1.81, "RPBE": 2.02}}, "top_above_the_products_eV": {"covered": {"rev-vdW-DF2": 3.06, "r²SCAN+rVV10": 3.08, "optB88-vdW": 2.91, "RPBE": 2.7, "range": "0.38 eV, 13% of their mean size (0.17 eV without RPBE)"}, "clean": {"rev-vdW-DF2": 3.35, "r²SCAN+rVV10": 3.49, "optB88-vdW": 3.07, "RPBE": 2.86}}, "reaction_energy_eV": {"covered": {"rev-vdW-DF2": -1.3, "r²SCAN+rVV10": -1.5, "optB88-vdW": -1.27, "RPBE": -0.92, "range": "0.58 eV, 46% of their mean size (0.23 eV without RPBE)", "signs": "agree"}, "clean": {"rev-vdW-DF2": -1.44, "r²SCAN+rVV10": -1.64, "optB88-vdW": -1.27, "RPBE": -0.83}}, "rise_of_the_top_from_the_clean_face_eV": {"rev-vdW-DF2": -0.28, "r²SCAN+rVV10": -0.35, "optB88-vdW": -0.33, "RPBE": -0.29, "range": "0.07 eV, 22% of their mean size (0.07 eV without RPBE)", "signs": "agree"}, "rates": {"about": "By transition-state theory, at kT/h over the highest in free energy of the top and the two sides, with no tunnelling, diffusion or count of equivalent paths. Where two fragments meet, a constant is per site, and is to be multiplied by both coverages. The adsorbate's atoms vibrate harmonically on a rigid slab, with imaginary modes and those under 50 cm⁻¹ raised to that, which understates the entropy of what is loosely bound. They leave out the layer's own vibrations and the entropy of its arrangements.", "°C": [200, 300, 400], "forward": {"rev-vdW-DF2_zero_point_change_to_the_top_eV": -0.13, "rev-vdW-DF2_prefactor_over_the_top_at_300_°C_per_s": "3.9e+13", "log10_rate_constant_per_s": {"rev-vdW-DF2": [-3.9, -0.8, 1.4], "r²SCAN+rVV10": [-1.9, 0.9, 2.8], "optB88-vdW": [-2.6, 0.3, 2.4], "RPBE": [-4.1, -0.9, 1.3], "range": [2.2, 1.8, 1.5], "range_without_RPBE": [2.0, 1.7, 1.4]}}, "backward": {"rev-vdW-DF2_zero_point_change_to_the_top_eV": -0.1, "rev-vdW-DF2_prefactor_over_the_top_at_300_°C_per_s": "1.4e+13", "log10_rate_constant_per_s": {"rev-vdW-DF2": [-18.4, -12.9, -9.0], "r²SCAN+rVV10": [-18.7, -13.1, -9.2], "optB88-vdW": [-16.9, -11.6, -7.9], "RPBE": [-14.6, -9.8, -6.3], "range": [4.1, 3.3, 2.9], "range_without_RPBE": [1.8, 1.5, 1.3]}}}, "in_rev-vdW-DF2": {"apart": {"Co(cyclo[C(CHCH3)CHCHCHCH])(EtCp)*": "C to 1 Si (×2)", "Co(EtCp)*": "Co to 4 Si", "cyclo[C(CHCH3)CHCHCHCH]*": "C to 1 Si (×2)"}, "along_the_path": {"before": {"eV_against_the_top_on_the_structures_mesh": -1.6, "parting_Co1–C27_Å": 2.0, "bonded": "C to 1 Si (×2)"}, "top": {"eV_against_the_top_on_the_structures_mesh": 0.0, "parting_Co1–C27_Å": 2.05, "bonded": "C to 1 Si (×2)"}, "after": {"eV_against_the_top_on_the_structures_mesh": -0.83, "parting_Co1–C27_Å": 2.13, "bonded": "Co to 1 Si; C to 1 Si (×2)"}}, "at_the_top": {"bonds_to_the_slab_Å": {"C22–Si(l)": [1.98], "C25–Si(l)": [1.96]}, "own_bonds_Å": {"C2–C6": 1.53, "Co1–C9": 2.09, "C6–C9": 1.5, "Co1–C10": 2.02, "C9–C10": 1.44, "Co1–C12": 2.06, "C10–C12": 1.44, "Co1–C14": 2.07, "C12–C14": 1.42, "Co1–C16": 2.08, "C9–C16": 1.43, "C14–C16": 1.44, "C18–C22": 1.53, "C22–C24": 1.48, "Co1–C25": 2.11, "C24–C25": 1.5, "Co1–H26": 1.74, "C25–H26": 1.18, "Co1–C27": 2.05, "C25–C27": 1.5, "C27–C29": 1.41, "C24–C31": 1.4, "C29–C31": 1.41}, "bader_charge_e": -0.86, "bader_charges_e": {"Co1": 0.62, "C2": 0.03, "C6": 0.07, "C9": -0.08, "C10": -0.13, "C12": -0.1, "C14": -0.11, "C16": -0.12, "C18": 0.02, "C22": -0.52, "C24": -0.03, "C25": -0.65, "C27": -0.18, "C29": -0.02, "C31": -0.03}, "work_function_eV": {"the_layer_alone": 5.13, "with_it": 4.13}, "moment_of_the_cell_μB": 1.41, "wavenumbers_cm-1": "77i 29 39 55 64 69 73 86 103 119 143 169 221 224 241 257 262 288 320 337 370 408 426 450 498 544 567 588 626 628 698 713 756 771 795 798 803 806 833 860 862 880 881 884 932 963 965 998 1014 1025 1034 1042 1049 1049 1050 1054 1083 1151 1191 1204 1229 1245 1282 1293 1309 1318 1322 1351 1362 1365 1373 1380 1415 1436 1436 1443 1446 1454 1458 2185 2855 2899 2924 2931 2939 2987 2993 3001 3004 3031 3108 3112 3121 3126 3133 3140", "structure_Å": "Co1 0.00 0.00 5.86; C2 -0.61 -3.59 6.18; H3 0.06 -3.25 5.37; H4 -0.93 -4.61 5.93; H5 -0.02 -3.64 7.11; C6 -1.81 -2.66 6.32; H7 -2.49 -3.05 7.10; H8 -2.39 -2.66 5.38; C9 -1.47 -1.24 6.68; C10 -0.50 -0.80 7.65; H11 0.15 -1.45 8.23; C12 -0.54 0.63 7.74; H13 0.07 1.26 8.38; C14 -1.50 1.09 6.79; H15 -1.74 2.12 6.56; C16 -2.06 -0.06 6.13; H17 -2.81 -0.04 5.34; C18 1.94 4.50 5.34; H19 1.47 5.47 5.08; H20 3.02 4.62 5.20; H21 1.74 4.30 6.40; C22 1.38 3.38 4.45; H23 0.27 3.37 4.51; C24 1.88 2.03 4.79; C25 1.27 0.73 4.34; H26 0.09 0.75 4.30; C27 1.91 -0.33 5.20; H28 1.95 -1.39 4.92; C29 2.94 0.32 5.91; H30 3.68 -0.19 6.53; C31 2.91 1.71 5.67; H32 3.57 2.44 6.15; Si(l) 1.58 3.87 2.55; Si(l) 1.57 0.27 2.46"}}, "notes": ["Some of the clean face's values are from a cell of another width.", "On the clean face, the saddle's mode hardly changes the reacting Co–C distance, so it's mainly another motion, such as a turn, a slide or an approach to the slab."], "run_times": ["a search for a fragment's layers with the learned potential PET-MAD (179 atoms): 16,302 s on 16 vCPUs (Intel Xeon).", "anneals by molecular dynamics, and relaxations with a learned potential, and not DFT (168 atoms): 153 s on one shared H100.", "relaxations with a learned potential, and not DFT (168 atoms): 1 s on one shared H100.", "rev-vdW-DF2 relaxation of a slab in our DFT code, 2 runs (168 atoms): 102 to 139 s each on 16 vCPUs (AMD EPYC).", "rev-vdW-DF2 single point on a slab in our DFT code, with a search for lower electronic states, 3 runs (168 atoms): 45 to 819 s each on 16 vCPUs (AMD EPYC, Intel Xeon).", "a search for a fragment's poses with the learned potential PET-MAD (200 atoms): 2,913 s on 16 vCPUs (AMD EPYC).", "a search for a step's saddles with the learned potential PET-MAD, 2 runs (200 atoms): 3,767 to 7,830 s each on 16 vCPUs (AMD EPYC, Intel Xeon).", "rev-vdW-DF2 search for a saddle and its ends in our DFT code, with the learned potential PET-MAD choosing the steps (200 atoms): 11,791 s on 16 vCPUs (Intel Xeon).", "r²SCAN+rVV10 single point on a slab in our DFT code, with a search for lower electronic states (168 atoms): 731 s on 16 vCPUs (Intel Xeon).", "optB88-vdW single point on a slab in our DFT code, with a search for lower electronic states (168 atoms): 122 s on 16 vCPUs (AMD EPYC).", "RPBE single point on a slab in our DFT code, with a search for lower electronic states (168 atoms): 120 s on 16 vCPUs (AMD EPYC).", "a run of our DFT code that needed more memory (200 atoms): 2,624 s on 16 vCPUs (AMD EPYC).", "rev-vdW-DF2 search for a saddle and its ends in our DFT code, with the learned potential PET-MAD choosing the steps (200 atoms): 1,878 s on 32 vCPUs (AMD EPYC).", "rev-vdW-DF2 single point on a slab in our DFT code, with a search for lower electronic states (200 atoms): 586 s on 32 vCPUs (AMD EPYC).", "r²SCAN+rVV10 single point on a slab in our DFT code, with a search for lower electronic states (200 atoms): 1,256 s on 32 vCPUs (AMD EPYC).", "optB88-vdW single point on a slab in our DFT code, with a search for lower electronic states (200 atoms): 730 s on 32 vCPUs (AMD EPYC).", "RPBE single point on a slab in our DFT code, with a search for lower electronic states (200 atoms): 395 s on 32 vCPUs (AMD EPYC).", "rev-vdW-DF2 force constants of an adsorbate by finite differences in our DFT code, 6 runs (200 atoms): 1,979 to 3,718 s each on 16 vCPUs (AMD EPYC, Intel Xeon)."]}